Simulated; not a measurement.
{"formula": "Mg2ZnSeS2", "space_group": "Cmc2_1", "property": "lattice thermal conductivity", "of": {"temperature_K": 300}, "method": {"name": "the phonons' Boltzmann equation with three-phonon, four-phonon and isotope scattering, and wave-like tunnelling between branches, on forces from r²SCAN", "program": "The DFT code, phono3py 4.13 and FourPhonon 1.3, with our own scripts for the force constants", "known_error": "In our test of r²SCAN near 300 K on 44 crystals that are bonded in three dimensions, it lay typically 13% above single crystals' measured values and 50% above polycrystals', and one in ten was off by a factor of 2."}, "notes": ["Mg and Zn are ordered here on sites with like surroundings, over which a real sample may mix them at random. The conductivity is the ordered model's. Scattering by disorder is left out, so the disordered alloy's may be several times lower, above all where it mixes unlike masses.", "The conductivity is a mean over directions, for the perfect lattice as it is at 0 K, whether or not that survives to this temperature.", "The force constants were fitted to the forces in 118 randomly displaced supercells, with Born charges found by perturbation theory with r²SCAN.", "The strongest bonds set the cubic forces' share, which says little of a loosely held atom.", "The carriers' medians are weighted by the heat that each mode carries, and that of the free path needn't be the product of the other two. These medians follow whichever modes still carry the heat, so more scattering can raise them.", "Branches are counted from the lowest at each wavevector.", "The phonons' mesh has 810 wavevectors, and a listed mode's share of the heat is that of all its equivalent wavevectors together. The modes nearest Γ also stand for the longer waves that the mesh misses, so their shares, and those of the lowest frequencies, depend on the mesh.", "Tunnelling between branches is in the conductivity, and is left out of the shares of the heat and of the medians.", "The grains' walls are taken to scatter every phonon. The values by axis within one grain have the bulk crystal's tunnelling.", "Wavevectors q are in the reciprocal axes of the conventional cell.", "The remaining notes are on the crystal's structure and ground state.", "The gap in r²SCAN is typically 20 to 30% too narrow, by our tests."], "values": {"conductivity_W_per_m_K": 11, "conductivity_by_axis_W_per_m_K": {"a": 10, "b": 11, "c": 13}, "isotopically_pure_conductivity_W_per_m_K": 12, "conductivity_in_100_nm_grains_W_per_m_K": 5.5, "conductivity_by_axis_within_one_100_nm_grain_W_per_m_K": {"a": 4.4, "b": 5.0, "c": 7.0}, "frequency_below_which_heat_is_carried_in_100_nm_grains_cm-1": {"50%": 69, "90%": 166}, "percent_of_heat_by_the_lowest_three_branches_in_100_nm_grains": 52, "lattice_thermal_diffusivity_mm2_per_s": 7.0, "isochoric_heat_capacity_MJ_per_m3_K": 1.64, "heat_carriers": {"median_free_path_nm": 130, "median_speed_km_per_s": 2.5, "median_lifetime_ps": 50, "percent_of_heat_capacity_that_carries_half_the_heat": 0.94}, "frequency_below_which_heat_is_carried_cm-1": {"50%": 45, "90%": 139}, "percent_of_heat_by_frequency_cm-1": {"0 to 40": 38, "40 to 60": 29, "60 to 80": 11, "80 to 100": 4, "100 to 120": 4, "120 to 140": 5, "140 to 160": 4, "160 to 180": 3, "over 180": 4}, "percent_of_heat_by_branch": {"1": 26, "2": 27, "3": 23, "4": 2, "5": 2, "6": 1, "7 to 36": 20}, "modes_that_carry_the_most_heat": [{"branch": 3, "at": "q = (1/5, 0, 0)", "equivalent_wavevectors": 2, "frequency_cm-1": 30, "speed_km_per_s": 5.3, "lifetime_ps": 180, "percent_of_heat": 3.2}, {"branch": 3, "at": "q = (0, 1/9, 0)", "equivalent_wavevectors": 2, "frequency_cm-1": 29, "speed_km_per_s": 5.3, "lifetime_ps": 160, "percent_of_heat": 2.6}, {"branch": 3, "at": "q = (1/5, 0, 1/9)", "equivalent_wavevectors": 4, "frequency_cm-1": 41, "speed_km_per_s": 4.9, "lifetime_ps": 80, "percent_of_heat": 2.1}, {"branch": 3, "at": "q = (1/5, 1/9, 0)", "equivalent_wavevectors": 4, "frequency_cm-1": 41, "speed_km_per_s": 5.1, "lifetime_ps": 76, "percent_of_heat": 2.1}, {"branch": 3, "at": "q = (1/5, 1/9, 1/9)", "equivalent_wavevectors": 8, "frequency_cm-1": 50, "speed_km_per_s": 4.8, "lifetime_ps": 46, "percent_of_heat": 2.0}, {"branch": 3, "at": "q = (0, 1/9, 1/9)", "equivalent_wavevectors": 4, "frequency_cm-1": 40, "speed_km_per_s": 5.0, "lifetime_ps": 76, "percent_of_heat": 2.0}, {"branch": 2, "at": "q = (1/5, 1/9, 1/9)", "equivalent_wavevectors": 8, "frequency_cm-1": 26, "speed_km_per_s": 2.9, "lifetime_ps": 110, "percent_of_heat": 1.8}, {"branch": 3, "at": "q = (0, 0, 1/9)", "equivalent_wavevectors": 2, "frequency_cm-1": 33, "speed_km_per_s": 5.6, "lifetime_ps": 79, "percent_of_heat": 1.6}], "heat_capacity_weighted_anharmonic_linewidth_percent_of_frequency": 0.99, "cubic_forces_at_classical_thermal_displacements_percent_of_harmonic": 21, "four_phonon_percent_of_heat_carrying_phonons_scattering": 9, "tunnelling_percent_of_conductivity": 1}, "structure": {"cell": {"a": 11.991, "b": 6.971, "c": 6.532}, "sites": [["Mg", "8b", 0.1706, 0.1625, 0], ["Zn", "4a", 0, 0.3251, 0.4845], ["Se", "4a", 0, 0.3421, 0.8607], ["S", "8b", 0.163, 0.1692, 0.3759]], "relaxed_in": "r²SCAN", "starting_structure": "a calculated one from the Alexandria database"}, "ground_state": {"method": "r²SCAN", "program": "dft", "energy_above_hull_meV_per_atom": 36, "magnetic_order": "none"}, "notes_on_the_results": {"notes": ["The conductivity would be 10% higher without four-phonon scattering, and 1% lower in the relaxation-time approximation.", "Our own correction for the longest sound waves, which phono3py's mesh samples poorly, gives 13% of the conductivity.", "By the fitted force constants, the lowest optical mode at Γ is 69 cm⁻¹, moving the atoms mostly along a, with 36% of its kinetic energy on Se, 26% on Zn, 19% on S and 19% on Mg; and the lowest mode of the waves that double the cell, at q = (0, 0, 1/2), is 52 cm⁻¹, moving the atoms mostly along a, with 35% of its kinetic energy on Se, 26% on Zn, 21% on S and 18% on Mg.", "A separate calculation of its harmonic spectrum, by frozen waves, found no imaginary mode at its own wavevectors."]}, "run_times": {"this_property": ["Drawing of randomly displaced supercells: 2 s on 4 vCPUs (AMD EPYC).", "r²SCAN single point, 102 runs: from 9 s (48 atoms, 2×2×2 k-mesh) to 42 s (60 atoms, 2×2×2 k-mesh) on 16 vCPUs, summing to 29 min.", "r²SCAN single point, 20 runs (36 atoms): from 19 s to 31 s (both of those: 2×2×2 k-mesh) on 4 vCPUs (AMD EPYC), summing to 8.6 min.", "r²SCAN DFPT permittivity and Born charges with their ground state (12 atoms, 36 k-points, further k-points of its own for the field's response): 16 s on 16 vCPUs (AMD EPYC).", "phono3py and FourPhonon, phonon Boltzmann transport with three-phonon scattering and randomly sampled four-phonon processes, after a fit of force constants to given forces (12 atoms, 810 three-phonon q-points): 4.9 min on 16 vCPUs (AMD EPYC).", "Together these used 9.7 vCPU-hours."]}}